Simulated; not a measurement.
{"what": "The least recoil energy that knocks Zr off a surface, as in sputtering and in the ion step of plasma atomic layer etching", "surface": "hydroxylated monoclinic ZrO₂(-111), with 2.3 terminal OH, 2.3 bridging OH and 2.3 H₂O per nm²", "kick": "It's given to the Zr atom, along the outward normal.", "series": "Other records change the material, its ending, the modifier, its coverage, the kicked atoms or the angle.", "method": "Born–Oppenheimer molecular dynamics in plane-wave PAW DFT, with r²SCAN in VASP, a cutoff of 400 eV and no dipole correction. It has Γ alone, Gaussian smearing of 0.08 eV, whose free energy it follows, and the PAW files H, O and Zr_sv.", "search": "The kicked atoms are given one common velocity, and the rest start still, at 0 K. Velocity Verlet moves them on VASP's forces, with no thermostat and a time step that keeps each move under about 0.1 Å. As bonds stretch, the electrons are solved again from spin-polarised starts, and a lower state is taken. A trial near the threshold then goes back to about where that state became the lower. The energy that it still gains is added to the outward motion of the kicked atoms and their ligands. A trial ends once the leading atom has turned back, or has come clear, with whatever it carries, by 2.5 Å more than the covalent radii's sum and at least 4 Å, or by 0.8 Å less once it's over the whole slab and pulled by under 0.2 eV/Å. One that does neither in 1.6 ps or 700 steps, or that nears the slab's next image, counts as not leaving. One that is clear counts as leaving if it has energy to spare. That is its kinetic energy along the normal, less the binding that remains and the numerical drift of the total energy, of which a hot molecule, or one with atoms that weren't kicked, is charged only its rise's share. The binding comes from the slab and the fragment calculated apart, each neutral and as it stands. Kicks are tried until one that takes it off and one that doesn't lie within 6%. That assumes that a stronger kick never does less, which can fail where the atom runs into others or can take them with it. Where that seemed likely, a weaker kick was tried too.", "limits": "This is one site and one direction, and counts only the first flight. What leaves is taken to be neutral, and the electrons stay in their lowest state that was found. Their total spin is free to change, which a real flight may be too quick for, and would then cost more. There are no vibrations, which would spread the threshold, and no spin–orbit coupling, which would lower it for a heavy open-shell atom. It isn't the ion energy at which sputtering begins, since an ion passes on only part of its energy, and that has to be turned outwards.", "check_against_measurements": "Three thresholds in r²SCAN were checked against electron-beam damage. A threshold's largest part is the energy to free an atom, which was checked by 24 elements' cohesive energies, without zero-point or spin–orbit terms. In r²SCAN those are a mean of 0.36 eV (6%) off, and the differences between elements 0.51 eV (25%), of which 94% have the right sign. The three thresholds meet the marks that were set beforehand, and those differences miss theirs, of 20%. Neither check has a surface of this sort, so it's unchecked.", "slab": "Zr₃₆H₂₄O₈₄, over 133 Å². The slab was cut from the bulk crystal, with 3 trilayers, of which the lowest is held. Water was partly split on it, at places that were sought with the learned potential PET-MAD and ranked in r²SCAN+rVV10. Its back has the same ending, which is held too. Its lattice is r²SCAN+rVV10's, from our DFT code. Its free atoms were relaxed in r²SCAN in VASP, to a largest force of 0.04 eV/Å.", "threshold_in_r²SCAN": {"eV": 19.5, "between_eV": [18.98, 19.85], "found": "where the spare energy vanishes, by interpolation", "the_Zr_leaves_just_above_it_as": "ZrO(OH)₂"}, "the_kicked_atoms": {"about": "In r²SCAN, before the kick. Bonds are judged by distance, up to 1.25 times the covalent radii's sum, but none is counted between a compound's cations, and only one for an H on a non-metal. Bader's charges scatter by about 0.1 e between like atoms.", "kicked_mass_Da": 91.2, "depth_of_the_Zr_under_the_highest_atom_Å": 2.32, "bonds_to_the_rest_Å": {"Zr–O": [2.0, 2.06, 2.13, 2.17, 2.18, 2.19]}, "in_the_way": "Going straight, a kicked Zr would pass 1.88 Å from O 124. They're 2.18 Å apart at rest, and their covalent radii sum to 2.41. That atom is carried off too.", "Bader_charges_e": {"the_kicked_Zr": 2.65, "mean_of_the_atoms_that_hold_it": {"O": -1.33}}, "the_slab's_gap_on_these_k_points_eV": 4.48}, "frozen_removal_energy": {"about": "The energy to take the kicked atoms far away with every atom frozen, theirs and the slab's, as single points on the r²SCAN structure. The slab and the free atoms are each neutral, and each the lowest that a few starting spins led to. The other methods start from r²SCAN's electronic states, and only rVV10 has long-range dispersion. Nothing relaxes, so it's more than a desorption energy.", "eV": {"r²SCAN": 23.61, "r²SCAN+rVV10": 23.96, "PBEsol": 24.09, "RPBE": 21.71, "HSE06": 24.03}, "the_methods": "agree that it costs energy", "spread_eV": 2.37, "spread_%_of_r²SCAN's": 10.1, "moments_in_r²SCAN_μB": {"free Zr": 4, "the slab that is left": 4.0}, "note": "That is r²SCAN's lowest state of the free atom, but the real one's has 2 unpaired electrons, by ASE's table."}, "trials_in_r²SCAN": [{"kick_eV": 16.13, "outcome": "the Zr turned back", "after_fs": 196, "steps_calculated": 131, "highest_rise_Å": 3.28, "drift_of_the_total_energy_%_of_the_kick": 3.4}, {"kick_eV": 18.15, "outcome": "the Zr turned back", "after_fs": 374, "steps_calculated": 319, "highest_rise_Å": 4.64, "drift_of_the_total_energy_%_of_the_kick": 8.5}, {"kick_eV": 18.98, "outcome": "ZrO(OH)₂ comes clear, but would fall back", "after_fs": 338, "steps_calculated": 302, "highest_rise_Å": 5.7, "binding_that_remains_eV": 0.11, "spare_eV": -0.13, "drift_of_the_total_energy_%_of_the_kick": 8.0}, {"kick_eV": 19.85, "outcome": "ZrO(OH)₂ leaves", "after_fs": 332, "steps_calculated": 321, "highest_rise_Å": 6.28, "binding_that_remains_eV": 0.02, "spare_eV": 0.1, "drift_of_the_total_energy_%_of_the_kick": 9.1}, {"kick_eV": 21.7, "outcome": "ZrO(OH)₂ leaves", "after_fs": 167, "steps_calculated": 142, "highest_rise_Å": 4.98, "kinetic_energy_along_the_normal_eV": 3.65, "binding_that_remains_eV": 0.29, "spare_eV": 3.06, "drift_of_the_total_energy_%_of_the_kick": 3.6}, {"kick_eV": 27.56, "outcome": "ZrO(OH)₂ leaves", "after_fs": 137, "steps_calculated": 128, "highest_rise_Å": 5.27, "kinetic_energy_along_the_normal_eV": 7.24, "binding_that_remains_eV": 0.22, "spare_eV": 6.73, "drift_of_the_total_energy_%_of_the_kick": 2.3}, {"kick_eV": 33.36, "outcome": "ZrO(OH)(OH₂) leaves", "after_fs": 156, "steps_calculated": 182, "highest_rise_Å": 6.53, "kinetic_energy_along_the_normal_eV": 9.14, "binding_that_remains_eV": 1.01, "spare_eV": 7.88, "gained_by_changes_of_spin_state_eV": 0.03, "drift_of_the_total_energy_%_of_the_kick": 1.9}], "the_slowest_flight_that_left": {"about": "In r²SCAN, after the kick of 19.85 eV. The rise, the kinetic energy and the pull are along the normal, for the centre of mass of the kicked atoms with any ligands that hung on them, less any that have broken away. Their moment is that within the PAW spheres, which hold only part of it.", "columns": ["fs", "rise_Å", "kinetic_energy_eV", "the_cell's_potential_energy_eV", "pull_back_eV_per_Å", "moment_μB"], "rows": [[8.36, 0.53, 17.85, 1.91, 6.51, 0.0], [17.32, 1.05, 13.98, 4.9, 7.84, 0.0], [26.32, 1.51, 10.36, 7.19, 8.09, 0.0], [38.32, 2.01, 6.23, 9.06, 8.32, 0.0], [54.82, 2.51, 3.78, 11.52, -1.03, 0.0], [72.82, 3.0, 2.63, 12.94, 4.87, 0.0], [101.05, 3.51, 1.23, 12.13, -0.98, 0.0], [132.5, 4.01, 1.07, 14.09, -0.68, 0.0], [163.14, 4.5, 1.02, 14.89, 2.38, 0.0], [204.47, 5.01, 0.43, 14.3, 3.85, 0.0], [264.75, 5.51, 0.48, 14.31, 1.89, 0.0], [304.55, 6.0, 0.95, 14.45, 3.03, 0.0]], "hardest_pull_eV_per_Å": 8.39, "at_a_rise_of_Å": 1.89, "as_ZrO(OH)₂_comes_clear": {"angle_from_the_normal_deg": 42, "kinetic_energy_of_its_sideways_motion_eV": 0.42, "kinetic_energy_of_its_rotation_and_vibration_eV": 1.97, "kinetic_energy_of_the_slab_eV": 4.07, "largest_move_of_an_atom_of_the_slab_Å": 3.2}}, "least_energy_of_a_particle_that_could_give_the_kick": {"about": "By the kinematics of one elastic head-on collision, from the r²SCAN threshold. They hold only for one direct hit from behind the atom, as by an electron that has crossed a thin foil, and aren't thresholds for a plasma's ions.", "an_ion_eV": {"He": 121.0, "Ne": 32.8, "Ar": 23.0, "Kr": 19.5, "Xe": 20.1}, "an_electron_keV": 532.0}, "tests_of_the_method": {"The frozen removal energy in r²SCAN on a shifted 2×2 mesh": {"eV": 23.62, "difference_eV": 0.01, "difference_%": 0.0}}, "structure": {"about": "In Å, with atoms counted from 0.", "cell": [[11.97, 0.0, 0.0], [-4.981, 11.115, 0.0], [0.0, 0.0, 25.5]], "symbols": ["H", "H", "H", "H", "H", "H", "H", "H", "H", "O", "O", "O", "O", "O", "O", "H", "H", "H", "O", "O", "O", "O", "O", "O", "O", "O", "O", "Zr", "Zr", "Zr", "Zr", "Zr", "Zr", "O", "O", "O", "O", "O", "O", "Zr", "Zr", "Zr", "Zr", "Zr", "Zr", "O", "O", "O", "O", "O", "O", "O", "O", "O", "O", "O", "O", "O", "O", "O", "O", "O", "O", "Zr", "Zr", "Zr", "O", "O", "O", "Zr", "Zr", "Zr", "Zr", "Zr", "Zr", "O", "O", "O", "Zr", "Zr", "Zr", "O", "O", "O", "O", "O", "O", "O", "O", "O", "O", "O", "O", "O", "O", "O", "O", "O", "O", "Zr", "Zr", "Zr", "Zr", "Zr", "Zr", "O", "O", "O", "O", "O", "O", "Zr", "Zr", "Zr", "Zr", "Zr", "Zr", "O", "O", "O", "O", "O", "O", "O", "O", "O", "H", "H", "H", "O", "O", "O", "O", "O", "O", "H", "H", "H", "H", "H", "H", "H", "H", "H"], "positions": [[0.212, 4.119, 2.0], [6.529, 7.819, 2.0], [5.86, 0.413, 2.001], [2.756, 1.686, 2.136], [3.428, 9.094, 2.138], [9.077, 5.382, 2.142], [2.974, 10.592, 2.203], [8.622, 6.88, 2.203], [2.304, 3.185, 2.204], [3.111, 2.58, 2.241], [3.781, 9.988, 2.242], [-2.541, 6.278, 2.242], [7.317, 7.815, 2.551], [6.649, 0.411, 2.551], [0.999, 4.117, 2.552], [7.423, 2.475, 2.791], [-3.879, 9.885, 2.791], [1.771, 6.178, 2.792], [-3.366, 10.587, 3.227], [7.936, 3.178, 3.227], [2.284, 6.882, 3.227], [-0.578, 7.92, 3.805], [5.073, 4.215, 3.805], [10.723, 0.509, 3.805], [4.259, 0.51, 3.94], [4.928, 7.92, 3.941], [-1.391, 4.214, 3.941], [-1.702, 9.731, 4.35], [3.948, 6.026, 4.35], [9.599, 2.321, 4.351], [3.822, 2.596, 4.441], [4.492, 10.006, 4.441], [-1.828, 6.301, 4.441], [-2.986, 8.125, 4.513], [8.315, 0.715, 4.514], [2.665, 4.42, 4.515], [2.442, 9.41, 4.565], [1.773, 2.0, 4.566], [8.094, 5.704, 4.568], [6.982, 7.569, 4.612], [6.312, 0.16, 4.612], [0.662, 3.864, 4.612], [1.183, 7.85, 4.912], [6.834, 4.146, 4.912], [0.514, 0.441, 4.912], [6.539, 9.556, 5.228], [5.869, 2.146, 5.228], [0.219, 5.851, 5.228], [0.096, 9.698, 5.497], [5.747, 5.994, 5.497], [-0.573, 2.288, 5.497], [-2.733, 10.584, 5.825], [2.917, 6.88, 5.825], [8.567, 3.174, 5.825], [3.772, 2.898, 6.503], [4.442, 10.308, 6.503], [-1.878, 6.604, 6.503], [7.344, 7.608, 6.89], [6.674, 0.198, 6.889], [1.024, 3.903, 6.889], [6.544, 4.04, 7.054], [0.893, 7.745, 7.054], [0.224, 0.335, 7.054], [5.516, 2.044, 7.411], [6.186, 9.454, 7.411], [-0.134, 5.749, 7.411], [4.247, 0.456, 7.668], [4.917, 7.866, 7.668], [-1.403, 4.161, 7.667], [0.413, 9.755, 7.674], [6.064, 6.05, 7.674], [-0.256, 2.345, 7.674], [2.937, 7.26, 7.857], [-2.713, 10.964, 7.857], [8.588, 3.554, 7.857], [-1.564, 9.146, 7.856], [9.736, 1.736, 7.856], [4.086, 5.441, 7.856], [2.822, 3.851, 8.094], [8.472, 0.146, 8.094], [-2.829, 7.556, 8.094], [2.455, 9.266, 8.473], [1.785, 1.856, 8.473], [8.105, 5.561, 8.473], [7.309, 1.996, 8.627], [1.658, 5.701, 8.627], [-3.992, 9.406, 8.627], [4.569, 2.999, 9.005], [5.238, 10.408, 9.006], [-1.082, 6.703, 9.006], [6.065, 6.401, 9.711], [-0.255, 2.697, 9.711], [0.415, 10.106, 9.711], [3.258, 7.311, 10.025], [8.909, 3.606, 10.025], [-2.392, 11.016, 10.025], [2.468, 3.748, 10.261], [8.119, 0.043, 10.261], [-3.182, 7.453, 10.261], [2.167, 9.161, 10.616], [7.818, 5.456, 10.616], [1.498, 1.751, 10.616], [2.019, 5.726, 10.892], [7.669, 2.021, 10.892], [-3.631, 9.431, 10.892], [6.565, 3.892, 10.969], [0.915, 7.597, 10.968], [0.245, 0.187, 10.969], [0.011, 5.174, 10.984], [6.331, 8.879, 10.984], [5.662, 1.469, 10.984], [4.514, 3.297, 11.063], [5.184, 10.707, 11.063], [-1.136, 7.002, 11.063], [5.045, 7.28, 11.191], [-1.275, 3.575, 11.191], [-0.605, 10.985, 11.191], [4.068, 5.381, 11.583], [9.718, 1.676, 11.584], [-1.583, 9.086, 11.584], [3.929, 9.093, 11.721], [-2.391, 5.388, 11.722], [3.26, 1.683, 11.722], [0.405, 2.738, 12.3], [6.725, 6.443, 12.3], [1.075, 10.149, 12.3], [0.916, 3.455, 12.729], [1.585, 10.865, 12.728], [7.236, 7.16, 12.729], [1.671, 5.437, 12.955], [-3.98, 9.142, 12.955], [7.321, 1.731, 12.955], [5.225, 3.298, 13.276], [5.894, 10.707, 13.277], [-0.425, 7.003, 13.277], [0.377, 6.387, 13.311], [6.027, 2.681, 13.311], [6.695, 10.091, 13.311], [5.583, 4.194, 13.387], [11.231, 0.488, 13.389], [-0.069, 7.9, 13.387], [-3.19, 9.131, 13.51], [8.111, 1.72, 13.509], [2.461, 5.426, 13.509]], "held_atoms": [0, 1, 2, 3, 4, 5, 6, 7, 8, 9, 10, 11, 12, 13, 14, 15, 16, 17, 18, 19, 20, 21, 22, 23, 24, 25, 26, 27, 28, 29, 30, 31, 32, 33, 34, 35, 36, 37, 38, 39, 40, 41, 42, 43, 44, 45, 46, 47, 48, 49, 50, 51, 52, 53], "kicked_atoms": [114], "direction_of_the_kick": [0, 0, 1], "moves_of_over_0.2_Å_by_the_end_of_the_trial_at_19.85_eV": {"O 67": [0.04, -0.1, 0.18], "Zr 70": [-0.08, -0.1, 0.16], "O 88": [-0.1, -0.19, -0.14], "O 89": [-0.12, -0.17, 0.06], "O 90": [-0.12, -0.67, 0.07], "O 91": [0.17, 0.26, 0.0], "O 93": [-0.08, 0.25, 0.13], "O 96": [0.23, 0.18, -0.05], "O 97": [0.17, -0.26, 0.13], "O 98": [-0.21, -0.08, 0.05], "Zr 99": [-0.16, 0.06, -0.14], "Zr 103": [0.09, -0.1, 0.15], "O 105": [0.36, -0.26, 0.53], "O 106": [-0.22, 0.04, -0.29], "O 107": [-0.06, 0.18, -0.71], "O 108": [-0.03, 0.02, 0.23], "O 109": [0.16, 0.18, 0.48], "Zr 111": [0.23, 0.03, -0.09], "Zr 112": [0.32, 0.05, -0.29], "Zr 114": [-1.56, 0.61, 6.28], "O 117": [1.24, 2.54, 5.73], "O 118": [0.17, 0.02, -0.27], "O 119": [-0.07, -0.03, -0.22], "O 120": [-0.72, -0.91, 3.92], "O 122": [0.12, 0.24, -0.14], "O 124": [-4.99, 2.32, 5.78], "H 126": [-0.06, -0.53, 0.42], "H 128": [-6.15, 2.3, 5.51], "O 129": [0.47, 0.58, -0.25], "O 130": [0.8, 1.82, -0.71], "O 131": [0.27, -0.57, -0.05], "O 132": [-0.25, 1.69, -1.15], "O 133": [-0.16, 0.26, -0.14], "O 134": [0.41, 0.65, 0.06], "H 135": [0.46, 0.79, -0.09], "H 136": [-0.38, 1.99, -0.57], "H 137": [-0.35, 0.47, 0.47], "H 138": [-2.78, 1.59, 0.02], "H 139": [-0.39, 0.34, -0.2], "H 140": [0.19, 0.65, -0.42], "H 141": [0.18, 1.83, -0.32], "H 142": [0.29, -0.78, -0.13], "H 143": [1.59, 2.61, 1.88]}}, "run_times": ["r²SCAN relaxation in VASP (144 atoms): 1,102 s on 32 vCPUs (AMD EPYC).", "single point in VASP (r²SCAN), 9 runs (137 to 144 atoms): 272 to 3,686 s each on 32 vCPUs (AMD EPYC, Intel Xeon).", "single points of a free atom or molecule in VASP, in several spin states (r²SCAN), 6 runs (1 to 7 atoms): 145 to 1,186 s each on 16 vCPUs (AMD EPYC, Intel Xeon).", "a leg of a r²SCAN trajectory in VASP, 36 runs (144 atoms): 304 to 5,816 s each on 32 vCPUs (AMD EPYC, Intel Xeon).", "single points in VASP (r²SCAN, r²SCAN+rVV10, PBEsol, RPBE), 2 runs (143 to 144 atoms): 313 to 1,226 s each on 32 vCPUs (AMD EPYC).", "single points of a free atom or molecule in VASP, in several spin states (r²SCAN, r²SCAN+rVV10, PBEsol, RPBE) (1 atoms): 1,006 s on 16 vCPUs (AMD EPYC).", "r²SCAN single point in VASP, with Bader's charges by critic2 (144 atoms): 167 s on 32 vCPUs (AMD EPYC).", "single points in VASP (r²SCAN, HSE06), 2 runs (143 to 144 atoms): 1,364 to 7,168 s each on 32 vCPUs (AMD EPYC).", "single points of a free atom or molecule in VASP, in several spin states (r²SCAN, HSE06) (1 atoms): 779 s on 16 vCPUs (Intel Xeon)."]}